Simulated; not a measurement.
{"formula": "La4AsP2N", "space_group": "Cmcm", "property": "band gap", "method": {"name": "HSE06, without phonons or spin–orbit coupling, but for the values that name the coupling", "program": "dft", "known_error": "In our tests on 27 semiconductors to which it gave under 1 eV, HSE06 missed the measured gap by 0.2 eV on average."}, "notes": ["Coordinates of k are in the reciprocal axes of the conventional cell."], "values": {"band_gap_eV": 0.39, "gap_type": "indirect", "valence_top_at": "Γ", "conduction_bottom_at": "zone-boundary point k = (0, 1, 0)", "least_direct_gap_eV": 0.55, "least_direct_gap_at": "zone-boundary point k = (0, 1, 0)", "band_gap_with_spin_orbit_eV": 0.37}, "structure": {"cell": {"a": 4.225, "b": 14.045, "c": 14.672}, "sites": [["La", "4a", 0, 0, 0], ["La", "4c", 0, 0.4348, 0.25], ["La", "8f", 0, 0.2631, 0.6303], ["As", "4c", 0, 0.1109, 0.25], ["P", "8f", 0, 0.3676, 0.0524], ["N", "4c", 0, 0.843, 0.25]], "relaxed_in": "r²SCAN+rVV10", "starting_structure": "a calculated one from the Alexandria database"}, "ground_state": {"method": "r²SCAN+rVV10", "program": "dft", "energy_above_hull_meV_per_atom": 115, "band_gap_eV": 0.26, "magnetic_order": "none"}, "notes_on_the_results": {"notes": ["The gap with spin–orbit coupling is HSE06's, less the 0.02 eV that the coupling takes from the gap in r²SCAN on this structure."]}, "run_times": {"this_property": ["HSE06 single point with band energies, 2 runs (16 atoms, 40 k-points, bands at 4 k-points): 28 to 35 s each on 32 vCPUs (AMD EPYC).", "r²SCAN single point, 2 runs (16 atoms): 15 s (24 k-points) and 32 s (96 k-points) on 4 vCPUs (AMD EPYC).", "r²SCAN single point with band energies (16 atoms, 80 k-points, bands at 84 k-points): 21 s on 16 vCPUs (AMD EPYC).", "r²SCAN single point with band energies (16 atoms, 80 k-points, bands at 8 k-points): 28 s on 4 vCPUs (AMD EPYC).", "r²SCAN+SOC single point with band energies (16 atoms, 48 k-points, with a search for the band edges over many further k-points): 27 s on 16 vCPUs (AMD EPYC).", "Together these used 51 vCPU-minutes.", "Of these, the runs added for a study of the band edges with spin–orbit coupling (methods run: r²SCAN, r²SCAN+SOC) used 18 vCPU-minutes.", "A calculation may also rest on runs that weren't added for it."]}}